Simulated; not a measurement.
{"formula": "W2AlSi3", "space_group": "P4mm", "property": "Bader charges", "method": {"name": "r²SCAN, with Bader's analysis of the density", "program": "our DFT code", "known_error": "In our tests on over 100 crystals, our DFT code's and VASP's mean charges of an element differed by 0.01 e in the median, and by about 0.3 e at most, in perchlorates, where our DFT code's match a calculation with all the electrons."}, "notes": ["Sites are numbered by element in the order of the structure's list, and are given only where an element's atoms differ by 0.05 e or more.", "A Bader charge is not an oxidation state: in a salt it's usually smaller, and in an alloy it also counts how the atoms share the space.", "Our own script averages the atoms' charges, and gives any maximum of the density on a bond between two like atoms of a non-metal or metalloid to those atoms.", "Electrons between the atoms, as in an electride, count as an atom's unless the density has a maximum there.", "The values leave out spin–orbit coupling."], "values": {"mean_charges_e": {"W": -0.5, "Al": 1.92, "Si": -0.3}, "charges_of_unlike_sites_e": {"W1": -0.19, "W2": -0.82, "Si1": -0.19, "Si2": -0.1, "Si3": -0.63}, "mean_basin_volumes_Å3": {"W": 18.0, "Al": 5.6, "Si": 13.8}}, "structure": {"cell": {"a": 3.212, "c": 8.036}, "sites": [["W", "1a", 0, 0, 0], ["W", "1b", 0.5, 0.5, 0.4832], ["Al", "1a", 0, 0, 0.6631], ["Si", "1a", 0, 0, 0.3307], ["Si", "1b", 0.5, 0.5, 0.1618], ["Si", "1b", 0.5, 0.5, 0.832]], "relaxed_in": "r²SCAN", "starting_structure": "a calculated one from the Materials Project"}, "ground_state": {"method": "r²SCAN", "program": "our DFT code", "energy_above_hull_meV_per_atom": 11, "magnetic_order": "none"}, "run_times": {"this_property": ["Our DFT code, r²SCAN single point with Bader charges (6 atoms, 1,014 k-points): 24 s on 4 vCPUs (AMD EPYC)."]}}